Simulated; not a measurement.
{"formula": "SiC", "space_group": "R3m", "property": "point defect", "of": {"defect": "Al on Si's site", "site": ["Si", "3a", 0, 0, 0.5334]}, "method": {"name": "r²SCAN supercell at one k-point, searched from several starting structures in PBEsol, corrected for its size, and set against HSE06's band edges", "program": "VASP 6.6.1, with our DFT code for the band edges and the permittivity, and pydefect 0.10.1 for the correction", "known_error": "Twenty-four acceptors' levels were 0.26 eV from measured ones on average, and mostly too deep; formation energies were 0.5 eV off for Schottky and Frenkel pairs, nearly all in halides, and a like calculation of neutral oxygen vacancies was 0.8 eV off."}, "notes": ["Charges from +1 to −1 were calculated, in a supercell of 120 atoms whose images lie 10.7 Å apart. There, at one mean-value k-point, away from Γ, VASP relaxed eight defect structures with PBEsol, and then, with r²SCAN, the best at each charge that the defect held. A relaxation stops, often at its first step in the second functional, once it is predicted to gain under 4 meV more in the first or 8 meV in the second, and that gain is counted. One that runs out of steps may have up to 50 meV left. The size correction (after Kumagai and Oba) uses a static permittivity of 9.8 to 10.3 by axis. Of three sites it is on the one that is lowest at a charge of −1, by 0.04 and 0.04 eV in PBEsol. Its other charges were started only there, and on another site its levels may differ. Of the five sites that Si has, only three were calculated.", "The remaining notes are on the crystal's structure and ground state.", "The gap in r²SCAN is typically 20 to 30% too narrow, by our tests."], "caution": "Some of these results are doubtful; see the notes after them.", "values": {"host_band_gap_eV": 2.85, "stable_charges": [0, -1], "further_charges_may_be_stable": true, "transition_levels": [{"charges": "0/-1", "above_valence_band_eV": null, "below_conduction_band_eV": null}], "formation_energy_with_fermi_level_at_valence_band_top_eV": {"0": null, "-1": 2.16}, "formation_energy_with_fermi_level_in_mid_gap_eV": 0.73, "growth_for_these_energies": {"favours_the_defect": "most", "chemical_potentials_from_elements_at_0_K_eV": {"Al": -0.39, "Si": -0.6}, "in_equilibrium_with": ["elemental C", "solid Al₄C₃ from the Materials Project"]}}, "structure": {"cell": {"a": 3.078, "c": 37.775}, "sites": [["Si", "3a", 0, 0, 0], ["Si", "3a", 0, 0, 0.1334], ["Si", "3a", 0, 0, 0.2668], ["Si", "3a", 0, 0, 0.5334], ["Si", "3a", 0, 0, 0.7334], ["C", "3a", 0, 0, 0.05], ["C", "3a", 0, 0, 0.1833], ["C", "3a", 0, 0, 0.3167], ["C", "3a", 0, 0, 0.5835], ["C", "3a", 0, 0, 0.7835]], "relaxed_in": "r²SCAN", "starting_structure": "a calculated one from the Materials Project"}, "ground_state": {"method": "r²SCAN", "program": "our DFT code", "energy_above_hull_meV_per_atom": 0, "magnetic_order": "none"}, "notes_on_the_results": {"notes": ["Aligned by the mean electrostatic potential, HSE06's valence-band top lies 0.49 eV below r²SCAN's, and its conduction-band bottom 0.03 eV above r²SCAN's, whose gap is 2.34 eV with the supercell's settings. Unless it is said below, a deep level stays put while those edges move, so its depth changes by that edge's shift.", "The level (0/−1) isn't settled: at a charge of 0, the search for a trapped hole found only one that has at most a quarter of its orbital on any one atom, and whose depth this method can't give. Such a carrier can still be a small polaron that one atom shares with its neighbours. By r²SCAN or r²SCAN+rVV10, with the self-interaction taken out, most that we examined had over two thirds of their orbital on seven atoms. It isn't known whether the defect can turn positive.", "At a charge of −1, it has 4 C at 1.98 Å, where Si had 4 C at 1.89 Å.", "These further numbers aren't settled. A state at a charge of 0 isn't counted, since a carrier might trap itself more deeply. If it is counted, then by r²SCAN's own states, at 0 and −1, (0/−1) lies 0.14 eV above the valence-band top. A carrier in a wide orbital is counted from its band edge there, and moves with it from r²SCAN to HSE06. The energy of a hole in a wide orbital depends on the cell. At its one k-point, the perfect crystal's highest filled level lies 0.16 eV below the valence-band top. At a charge of 0 the search for a trapped hole found one that is bound by 0.38 eV, but only 22% of it lies on its leading atom. The distortion that traps the hole costs 0.41 eV, so that its light would peak at 2.06 eV.", "These numbers aren't settled, and are only for information. With the Fermi level at the valence-band top, the formation energy came out at 2.01 eV or less at a charge of 0. A bound isn't a run's energy, but that of the next charge with a weakly bound carrier added.", "With the Fermi level less than 0.70 eV below the conduction-band bottom its energy is below zero, so it would form until it had pushed the Fermi level back.", "Only the nearest neighbours are listed, so longer bonds may be left out. HSE06 often makes so wide a gap too narrow, by a few tenths of an eV or, in the widest, by over 2 eV, so levels may lie further from one edge or both than is given, and one just inside the true gap may be missed. The edges' error also passes into the formation energies of charged states, and of those with a shallow or localised carrier.", "The remaining notes are on the crystal's structure and ground state.", "Another structure of this formula is level with the crystal within the error of its estimate. The estimate rests on a stored DFT result in VASP's r²SCAN, shifted by a fit to the scale of our DFT code's r²SCAN. Only the shift depends on a structure that a learned potential relaxed."]}, "run_times": {"this_property": ["Our DFT code, r²SCAN single point (10 atoms, 121 k-points): 5 s on 4 vCPUs (AMD EPYC).", "Our DFT code, HSE06 single point with band energies (10 atoms, 121 k-points, bands at 2 k-points): 2.6 min on 16 vCPUs (AMD EPYC).", "Our DFT code, r²SCAN single point with band energies (10 atoms, 200 k-points, bands at 4 k-points): 7 s on 4 vCPUs (AMD EPYC).", "Our DFT code, r²SCAN DFPT Γ-point phonons, permittivity and Born charges with their ground state (10 atoms, 121 k-points, 256-point k-mesh for the density and further k-points of its own for the field's response): 18 s on 16 vCPUs (AMD EPYC).", "pydefect, finite-size charge corrections, 10 runs: 2 s each on 4 vCPUs (Intel Xeon), summing to 20 s.", "Its runs, timed or not, include those on the perfect crystal, and any on an element, but not those behind its hull of competing phases."]}}